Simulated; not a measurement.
{"formula": "Bi2CuPtO6", "space_group": "P2_1/c", "property": "relaxed structure and formation energy", "method": {"name": "r²SCAN+U (U = 3 eV on Cu)", "program": "dft", "known_error": "On oxides, oxysalts and halides of mono- and divalent Cu in our tests, each left out of the fit of its elements' energies, it missed measured formation enthalpies by 0.02 eV per atom on average. Its competing phases and elements may have used any of our builds. Put on one zero, their energies agreed within 0.13 meV per atom in nine of ten, but about one magnetic run in fifty ended in another state."}, "notes": ["A learned potential took the relaxation's first steps, and DFT finished it. No distortion of lower symmetry was looked for, except any that an order of spins or orbitals brings, so the crystal may be unstable against one.", "The values with spin–orbit coupling rest on a further run, with no atom moved and the spins started along c. All the others leave it out. In our tests on four compounds of Pb, formation energies lay 0.12 eV per atom below measured enthalpies on average without the coupling, and 0.03 below with it.", "The hull is built from a list of measured and predicted phases of these elements, in the same method. Most of those were relaxed by a learned potential and then loosely by DFT, which in a few left the potential's cell as it was.", "The energies of the metals with a U, and of O₂, F₂ and Cl₂, each have a shift that is fitted to measured formation enthalpies.", "A label such as O1 counts that element's sites, in the structure's order.", "The formation energy is relative to rhombohedral Bi, Cu's fitted energy, fcc Pt and O₂'s fitted energy.", "Our list of phases has no other structure of this formula, so none was compared.", "Its gap is called direct or indirect in the zone of the magnetic cell, which is twice as large as the crystal's primitive cell and folds its bands.", "In our tests on ten oxides and oxychlorides of divalent Cu, the gap in r²SCAN with a U missed measured ones by 0.4 eV on average, and was from 1.0 too narrow to 0.4 too wide.", "r²SCAN+U can choose the wrong magnetic order, or give one to a crystal that really has none.", "Where Cu is beyond divalent, the gap and the moments can be false: r²SCAN with a U gave both to LaCuO₃, whose films are paramagnetic metals (Wang et al., arXiv:2504.07369, 2025)."], "caution": "Some of these results are doubtful; see the notes after them.", "structure": {"cell": {"a": 5.449, "b": 5.436, "c": 10.265, "beta": 121.08}, "sites": [["Bi", "4e", 0.2185, 0.0544, 0.7146], ["Cu", "2a", 0, 0, 0], ["Pt", "2d", 0.5, 0, 0.5], ["O", "4e", 0.1846, 0.6889, 0.004], ["O", "4e", 0.1931, 0.0558, 0.281], ["O", "4e", 0.3475, 0.219, 0.0705]], "relaxed_in": "r²SCAN+U (U = 3 eV on Cu)", "before_relaxation": {"source": "a calculated one from the Alexandria database", "space_group": "P2_1/c", "cell": {"a": 5.486, "b": 5.489, "c": 10.492, "beta": 121.29}, "sites": [["Bi", "4e", 0.2216, 0.0486, 0.714], ["Cu", "2a", 0, 0, 0], ["Pt", "2d", 0.5, 0, 0.5], ["O", "4e", 0.1835, 0.6883, 0.0076], ["O", "4e", 0.1871, 0.0643, 0.2846], ["O", "4e", 0.3617, 0.2157, 0.0768]]}}, "values": {"formation_energy_eV_per_atom": -1.043, "energy_above_hull_meV_per_atom": 71, "band_gap_eV": 0.73, "gap_is_direct": true, "least_direct_gap_eV": 0.73, "density_g_per_cm3": 9.85, "volume_Å3_per_atom": 13.02, "magnetic_order": "antiferromagnetic", "kind_of_order_is_decided_in_this_method": true, "net_moment_μB_per_formula_unit": 0.0, "formation_energy_with_spin_orbit_eV_per_atom": -0.963, "band_gap_with_spin_orbit_eV": 0.64, "dimensions_of_bonding": 3, "is_polar": false, "nearest_neighbours_Å": {"Cu–O": 1.96, "Pt–O": 2.02, "Bi–O": 2.25}, "neighbours": {"Bi": "6 O at 2.25 to 2.70 Å", "Cu": "6 O (2 at 1.96, 2 at 2.03 and 2 at 2.53 Å) [CuO₆ octahedron, uneven bonds, angles 76 to 104°]", "Pt": "6 O (4 at 2.02 and 2 at 2.04 Å) [PtO₆ octahedron, angles 82 to 98°]", "O1": "1 Cu at 1.96 Å, 1 Pt at 2.02 Å (Cu–O–Pt 151°) and 2 Bi at 2.30 and 2.46 Å", "O2": "1 Pt at 2.02 Å, 2 Bi at 2.25 and 2.34 Å and 1 Cu at 2.53 Å", "O3": "1 Cu at 2.03 Å, 1 Pt at 2.04 Å (Cu–O–Pt 142°) and 2 Bi at 2.30 and 2.70 Å"}, "shortest_distances_of_other_pairs_Å": {"Bi–Cu": 3.07, "Bi–Pt": 3.28, "Bi–Bi": 3.82, "Cu–Pt": 3.85}, "lowest_mixture_of_other_formulas": [{"formula": "Bi3Pt3O11", "space_group": "Pn-3", "share_of_atoms": 0.486, "formation_energy_eV_per_atom": -1.087, "structure_is_from": "the Materials Project"}, {"formula": "Bi2CuO4", "space_group": "P4/ncc", "share_of_atoms": 0.4, "formation_energy_eV_per_atom": -1.241, "structure_is_from": "the Materials Project"}, {"formula": "CuO", "space_group": "C2/c", "share_of_atoms": 0.057, "formation_energy_eV_per_atom": -0.813, "structure_is_from": "the Materials Project"}, {"formula": "CuPtO2", "space_group": "Pmna", "share_of_atoms": 0.057, "formation_energy_eV_per_atom": -0.738, "structure_is_from": "the Materials Project"}], "energy_above_that_mixture_meV_per_atom": 71}, "notes_on_the_results": {"notes": ["Through its 6 O, Bi shares a face with 1 Cu, edges with 1 Bi and 2 Pt, and corners with 4 Bi (Bi–O–Bi 102 to 117°), 3 Cu and 2 Pt. Through its 6 O, Cu shares faces with 2 Bi, and corners with 6 Bi and 6 Pt. Through its 6 O, Pt shares edges with 4 Bi, and corners with 4 Bi and 6 Cu.", "Occupations of the d shells' natural orbitals, out of 1 for each spin, with U = 3 eV on Cu: Cu, majority 1.00 × 3, 0.99, 0.98 and minority 1.00 × 2, 0.99, 0.98, 0.39.", "The electrons with a U may settle in several states, and this is the lowest that a search found in this cell.", "Spin–orbit coupling changes the gap by at most a third, and on average narrows the direct gaps by under a third of the least one, so the bands are taken not to be inverted by it. Its band edges weren't searched for again with spin–orbit coupling, so its gap with that may be too wide."]}, "run_times": {"relaxation_and_ground_state": ["The learned potential PET-MAD, first guess at the structure, which DFT may not use (20 atoms): 17 s on 4 vCPUs (Intel Xeon).", "r²SCAN+U single point, 3 runs (20 atoms): from 12 s (60 k-points, light settings) to 25 s (36 k-points, spin-polarised) on 4 vCPUs (AMD EPYC), summing to 61 s.", "r²SCAN+U single point, 16 runs (spin-polarised): from 9 s (20 atoms, 72 k-points, light settings) to 76 s (40 atoms, 80 k-points) on 16 vCPUs, summing to 6.5 min.", "r²SCAN+U search for the lowest filling of the orbitals (20 atoms, 12 k-points, spin-polarised, light settings): 54 s on 4 vCPUs (AMD EPYC).", "r²SCAN+U search for the lowest filling of the orbitals (40 atoms, 9 k-points, spin-polarised, light settings): 15 s on 16 vCPUs (AMD EPYC).", "r²SCAN+U relaxation (20 atoms, 72 k-points, spin-polarised, 7 steps): 27 s on 16 vCPUs (AMD EPYC).", "r²SCAN+U single point with band energies, 3 runs (40 atoms, spin-polarised): from 32 s (30 k-points, bands at 14 k-points) to 2.6 min (80 k-points, bands at 142 k-points) on 16 vCPUs (AMD EPYC), summing to 4.1 min.", "r²SCAN+U+SOC single point with band energies (40 atoms, 30 k-points, bands at 14 k-points): 1.8 min on 16 vCPUs (AMD EPYC).", "Together these used 3.7 vCPU-hours."]}}